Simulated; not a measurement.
{"formula": "Sc4BBr5", "space_group": "C2/m", "property": "orbital make-up of the electronic states", "method": {"name": "r²SCAN, with Löwdin's projections of the states", "program": "our DFT code", "known_error": "In our tests on 61 crystals, our DFT code and VASP agreed within 0.05 eV on a centre and 1 point on a share nine times in ten, but another choice of orbitals often changes a share by 10 to 60% of itself, and typically moves a centre by 0.1 eV, or by 0.3 for an early metal's d and 0.7 for a metal's p."}, "notes": ["Our DFT code projects the states on free atoms' orbitals, made orthogonal by Löwdin's method, and our own script averages over energy, so counts and shares are approximate.", "A shell's centre is the mean energy of the middle 80% of its filled states, over all its element's atoms, and its marks are the means around their 10% and 90% points. Its count includes its share of the bonds, so a formally empty shell has one too.", "Energies are from the Fermi level, and states are counted down to −17 eV. A shell may have gaps between its marks, so its centre is a mean and needn't be a level. Weight in a distant band can pull a mark far out, and the centre too.", "Densities of states are of both spins, and are converged to about 5%, except beside narrow peaks and in dips. Those at the Fermi level are averaged over about 0.1 eV, so beside a steep edge they take in its tail.", "The rest of the states lies in shells that aren't named, such as most elements' outer s, or in no orbital, as between the atoms. Most metals' empty p shells aren't projected on, so their neighbours' counts and shares take in part of that weight.", "The d shell of Sc is wide enough to take in part of the neighbours' states, so its weight in the filled states and at the Fermi level can be too high.", "These states are calculated without spin–orbit coupling, which would split Br 4p."], "values": {"filled_shells": {"Sc 3d": {"electrons_per_atom": 1.7, "centre_eV": -2.6, "lower_mark_eV": -6.2, "upper_mark_eV": -0.2}, "B 2p": {"electrons_per_atom": 2.9, "centre_eV": -1.81, "lower_mark_eV": -3.0, "upper_mark_eV": -1.4}, "Br 4p": {"electrons_per_atom": 5.4, "centre_eV": -5.42, "lower_mark_eV": -6.7, "upper_mark_eV": -4.3}}, "states_at_the_fermi_level_per_eV_per_atom": 0.44, "mean_states_per_eV_per_atom_in_ranges_from_the_fermi_level": {"−1.5 to 0 eV": 0.2, "−0.3 to 0 eV": 0.4, "0 to 0.3 eV": 0.44, "0 to 1.5 eV": 0.46}, "shares_at_the_fermi_level_percent": {"Sc 3d": 92, "Br 4p": 4, "B 2p": 1, "the rest": 3}, "states_at_the_fermi_level_per_eV_per_atom_of_its_element": {"Sc 3d": 1.0, "B 2p": 0.053, "Br 4p": 0.033}}, "structure": {"cell": {"a": 17.064, "b": 3.681, "c": 7.695, "beta": 102.93}, "sites": [["Sc", "4i", 0.1379, 0, 0.0715], ["Sc", "4i", 0.5002, 0, 0.2029], ["B", "2a", 0, 0, 0], ["Br", "2c", 0, 0, 0.5], ["Br", "4i", 0.3304, 0, 0.1671], ["Br", "4i", 0.335, 0, 0.6653]], "relaxed_in": "r²SCAN", "starting_structure": "a calculated one from the Open Quantum Materials Database"}, "ground_state": {"method": "r²SCAN", "program": "our DFT code", "energy_above_hull_meV_per_atom": 0, "magnetic_order": "none"}, "notes_on_the_results": {"notes": ["Within 1.5 eV of the Fermi level the density of states, per eV and atom and averaged over about 0.1 eV, is highest (1.28) at the upper end of that range. Unaveraged, it is under 0.002, as in a gap or a very light band, from about −1.07 to −0.62 eV."]}, "run_times": {"this_property": ["Our DFT code, r²SCAN single point with density of states (10 atoms, 500 k-points, 2,916-point k-mesh for the density of states): 1.9 min on 16 vCPUs (Intel Xeon)."]}}